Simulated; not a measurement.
{"material": "amorphous Ga₀.₉Si₀.₁O₁.₅₅ on GaN", "family": "amorphous insulators on GaN and silicon carbide", "design": {"channel": "GaN", "host": "Ga", "guest": "Si", "share": 0.1, "nitrogen": 0}, "what": "one periodic stack of amorphous Ga₀.₉Si₀.₁O₁.₅₅ and GaN(0001), with two interfaces", "formula": "Ga166H18N120O88Si5", "method": "Quenched from the melt with the learned potential PET-MAD, and partly relaxed in r²SCAN with the channel's inner planes held. The barriers use this stack's line-up, HSE06 edges for the channel, and dielectric-dependent PBE0 edges for the vibrating glass. The channel is two mirrored halves, whose backs are capped with hydrogen and face each other across a gap.", "check_against_measurements": {"summary": "Barriers for holes were compared with 18 photoemission values from three groups, mostly of simple oxides on GaN. A change of insulator within one group's values was 0.63 eV off, against 1.03 eV for predicting no change, but among the metal oxides alone it was hardly better than predicting no change. Barriers for electrons failed the same check (1.6 eV off, no better than no change), and oxynitrides, the interface's own dipole and the other properties are unchecked.", "properties": {"barrier for holes": {"bar": "missed, with an error in a change of 0.63 eV, where 0.5 was allowed and predicting no change gives 1.03", "least_change_taken_as_resolved": "0.65 eV"}}, "failed": {"barrier for electrons": "an error in a change of 1.63 eV, against a bar of 0.50 and 1.60 for predicting no change"}}, "known_limit": "Against 12 measured cases on GaN and SiC, ten of this method's conduction edges were within about 0.8 eV, as often high as low. MgO's was about 3 eV too low, and that of an oxide of Al and Ti 1.5 eV too high. So a change in the barrier for electrons between insulators was no better than predicting none.", "caveats": ["By our own rule, a cell is partly crystallised if its cations' strongest Bragg peak is over half a perfect crystal's. Glassy ones have 0.15 to 0.4 of it, and some lie between.", "The hybrid's gaps of these glasses can miss those of real films by about 2 eV either way. Silica's is 9.9 eV against a measured 8.9 (Afanas'ev and Stesmans, 2000), and MgO's barriers on GaN are 2.3 eV for holes and 0.1 for electrons, against a measured 1.2 and 2.8 (Supardan and colleagues, 2019)."], "against_photoemission": "This very pair wasn't compared. In the check's Ga₂O₃ on GaN, the insulator's conduction edge over the channel's valence edge is 0.38 eV below one group's measured value, and the barrier for holes is within 0.1 eV of one group's measured value. This design may miss by another amount.", "quench_ps": 14.1, "partly_crystallised": false, "strongest_bragg_peak_of_the_cations": 0.2, "barriers_ev": {"electrons": 0.541, "holes": 1.468}, "r2scan_gap_at_one_k_point_ev": 1.293, "largest_force_left_ev_angstrom": 0.033, "structure_from_learned_potential": {"lattice_angstrom": [[9.567, 5.524, 0.0], [-9.567, 5.524, 0.0], [0.0, 0.0, 46.459]], "sites_fractional": [["Ga", 0.9975, 0.4972, 0.6018], ["Ga", 0.1688, 0.8339, 0.6034], ["Ga", 0.9993, 0.9977, 0.6056], ["Ga", 0.1655, 0.3384, 0.6021], ["Ga", 0.3369, 0.6674, 0.6017], ["Ga", 0.3278, 0.1668, 0.6038], ["Ga", 0.4949, 0.4987, 0.6046], ["Ga", 0.6644, 0.8345, 0.6049], ["Ga", 0.5061, 0.0063, 0.6036], ["Ga", 0.6686, 0.3369, 0.6023], ["Ga", 0.8312, 0.6652, 0.6022], ["Ga", 0.8343, 0.1681, 0.6028], ["N", 0.1664, 0.6662, 0.5906], ["N", 0.3348, 0.0026, 0.5906], ["N", 0.1609, 0.1666, 0.5905], ["N", 0.3337, 0.501, 0.5886], ["N", 0.5024, 0.8376, 0.5896], ["N", 0.4974, 0.3326, 0.5908], ["N", 0.6628, 0.6658, 0.5908], ["N", 0.8338, 0.9984, 0.591], ["N", 0.6705, 0.1721, 0.589], ["N", 0.8341, 0.5022, 0.5889], ["N", 0.0012, 0.833, 0.5902], ["N", 0.9985, 0.3341, 0.5878], ["Ga", 0.1666, 0.6666, 0.5479], ["Ga", 0.3341, 0.0007, 0.5483], ["Ga", 0.1652, 0.1662, 0.5482], ["Ga", 0.3336, 0.4999, 0.5473], ["Ga", 0.5012, 0.8345, 0.5479], ["Ga", 0.4994, 0.3334, 0.5483], ["Ga", 0.6654, 0.6665, 0.5484], ["Ga", 0.8337, 0.9996, 0.5486], ["Ga", 0.6675, 0.1674, 0.5476], ["Ga", 0.8334, 0.5001, 0.5473], ["Ga", 0.0004, 0.8338, 0.5481], ["Ga", 0.9996, 0.3332, 0.547], ["N", 0.0, 0.5, 0.5342], ["N", 0.1667, 0.8333, 0.5342], ["N", 0.0, 0.0, 0.5342], ["N", 0.1667, 0.3333, 0.5342], ["N", 0.3333, 0.6667, 0.5342], ["N", 0.3333, 0.1667, 0.5342], ["N", 0.5, 0.5, 0.5342], ["N", 0.6667, 0.8333, 0.5342], ["N", 0.5, 0.0, 0.5342], ["N", 0.6667, 0.3333, 0.5342], ["N", 0.8333, 0.6667, 0.5342], ["N", 0.8333, 0.1667, 0.5342], ["Ga", 0.0, 0.5, 0.4921], ["Ga", 0.1667, 0.8333, 0.4921], ["Ga", 0.0, 0.0, 0.4921], ["Ga", 0.1667, 0.3333, 0.4921], ["Ga", 0.3333, 0.6667, 0.4921], ["Ga", 0.3333, 0.1667, 0.4921], ["Ga", 0.5, 0.5, 0.4921], ["Ga", 0.6667, 0.8333, 0.4921], ["Ga", 0.5, 0.0, 0.4921], ["Ga", 0.6667, 0.3333, 0.4921], ["Ga", 0.8333, 0.6667, 0.4921], ["Ga", 0.8333, 0.1667, 0.4921], ["N", 0.1667, 0.6667, 0.4783], ["N", 0.3333, 1.0, 0.4783], ["N", 0.1667, 0.1667, 0.4783], ["N", 0.3333, 0.5, 0.4783], ["N", 0.5, 0.8333, 0.4783], ["N", 0.5, 0.3333, 0.4783], ["N", 0.6667, 0.6667, 0.4783], ["N", 0.8333, 1.0, 0.4783], ["N", 0.6667, 0.1667, 0.4783], ["N", 0.8333, 0.5, 0.4783], ["N", 0.0, 0.8333, 0.4783], ["N", 1.0, 0.3333, 0.4783], ["Ga", 0.1667, 0.6667, 0.4362], ["Ga", 0.3333, 1.0, 0.4362], ["Ga", 0.1667, 0.1667, 0.4362], ["Ga", 0.3333, 0.5, 0.4362], ["Ga", 0.5, 0.8333, 0.4362], ["Ga", 0.5, 0.3333, 0.4362], ["Ga", 0.6667, 0.6667, 0.4362], ["Ga", 0.8333, 1.0, 0.4362], ["Ga", 0.6667, 0.1667, 0.4362], ["Ga", 0.8333, 0.5, 0.4362], ["Ga", 0.0, 0.8333, 0.4362], ["Ga", 1.0, 0.3333, 0.4362], ["N", 0.0, 0.5, 0.4224], ["N", 0.1667, 0.8333, 0.4224], ["N", 0.0, 0.0, 0.4224], ["N", 0.1667, 0.3333, 0.4224], ["N", 0.3333, 0.6667, 0.4224], ["N", 0.3333, 0.1667, 0.4224], ["N", 0.5, 0.5, 0.4224], ["N", 0.6667, 0.8333, 0.4224], ["N", 0.5, 0.0, 0.4224], ["N", 0.6667, 0.3333, 0.4224], ["N", 0.8333, 0.6667, 0.4224], ["N", 0.8333, 0.1667, 0.4224], ["Ga", 0.0, 0.5, 0.3803], ["Ga", 0.1667, 0.8333, 0.3803], ["Ga", 0.0, 0.0, 0.3803], ["Ga", 0.1667, 0.3333, 0.3803], ["Ga", 0.3333, 0.6667, 0.3803], ["Ga", 0.3333, 0.1667, 0.3803], ["Ga", 0.5, 0.5, 0.3803], ["Ga", 0.6667, 0.8333, 0.3803], ["Ga", 0.5, 0.0, 0.3803], ["Ga", 0.6667, 0.3333, 0.3803], ["Ga", 0.8333, 0.6667, 0.3803], ["Ga", 0.8333, 0.1667, 0.3803], ["N", 0.1667, 0.6667, 0.3665], ["N", 0.3333, 1.0, 0.3665], ["N", 0.1667, 0.1667, 0.3665], ["N", 0.3333, 0.5, 0.3665], ["N", 0.5, 0.8333, 0.3665], ["N", 0.5, 0.3333, 0.3665], ["N", 0.6667, 0.6667, 0.3665], ["N", 0.8333, 1.0, 0.3665], ["N", 0.6667, 0.1667, 0.3665], ["N", 0.8333, 0.5, 0.3665], ["N", 0.0, 0.8333, 0.3665], ["N", 1.0, 0.3333, 0.3665], ["H", 0.3333, 1.0, 0.3446], ["H", 0.1667, 0.1667, 0.3446], ["H", 0.3333, 0.5, 0.3446], ["H", 0.5, 0.8333, 0.3446], ["H", 0.6667, 0.6667, 0.3446], ["H", 0.6667, 0.1667, 0.3446], ["H", 0.8333, 0.5, 0.3446], ["H", 0.0, 0.8333, 0.3446], ["H", 1.0, 0.3333, 0.3446], ["Ga", 0.0019, 0.4904, 0.9991], ["Ga", 0.167, 0.8313, 0.0002], ["Ga", 0.001, 0.9918, 0.9982], ["Ga", 0.1716, 0.3265, 0.9992], ["Ga", 0.332, 0.6634, 0.0006], ["Ga", 0.3355, 0.1631, 0.9992], ["Ga", 0.5, 0.4957, 0.9984], ["Ga", 0.6659, 0.8234, 0.999], ["Ga", 0.5008, 0.9935, 0.001], ["Ga", 0.6674, 0.3268, 0.0018], ["Ga", 0.8288, 0.655, 0.9972], ["Ga", 0.8336, 0.1596, 0.0011], ["N", 0.1642, 0.6622, 0.0132], ["N", 0.3369, 0.9987, 0.014], ["N", 0.1677, 0.1598, 0.0136], ["N", 0.3338, 0.4966, 0.0128], ["N", 0.4995, 0.8273, 0.0143], ["N", 0.4995, 0.3287, 0.0138], ["N", 0.6655, 0.6579, 0.0137], ["N", 0.8345, 0.9926, 0.0126], ["N", 0.6677, 0.16, 0.0146], ["N", 0.8372, 0.4925, 0.0134], ["N", 0.995, 0.8232, 0.013], ["N", 0.0033, 0.3254, 0.0137], ["Ga", 0.1661, 0.6662, 0.0555], ["Ga", 0.334, 0.0005, 0.0558], ["Ga", 0.1666, 0.1655, 0.0554], ["Ga", 0.3338, 0.4995, 0.0553], ["Ga", 0.5004, 0.8326, 0.0559], ["Ga", 0.4994, 0.3328, 0.0556], ["Ga", 0.6668, 0.6652, 0.0552], ["Ga", 0.8337, 0.9984, 0.0552], ["Ga", 0.6668, 0.1658, 0.0563], ["Ga", 0.8346, 0.5001, 0.0554], ["Ga", 0.9986, 0.8316, 0.055], ["Ga", 0.0008, 0.3327, 0.0556], ["N", 0.0, 0.5, 0.0697], ["N", 0.1667, 0.8333, 0.0697], ["N", 0.0, 0.0, 0.0697], ["N", 0.1667, 0.3333, 0.0697], ["N", 0.3333, 0.6667, 0.0697], ["N", 0.3333, 0.1667, 0.0697], ["N", 0.5, 0.5, 0.0697], ["N", 0.6667, 0.8333, 0.0697], ["N", 0.5, 0.0, 0.0697], ["N", 0.6667, 0.3333, 0.0697], ["N", 0.8333, 0.6667, 0.0697], ["N", 0.8333, 0.1667, 0.0697], ["Ga", 0.0, 0.5, 0.1118], ["Ga", 0.1667, 0.8333, 0.1118], ["Ga", 0.0, 0.0, 0.1118], ["Ga", 0.1667, 0.3333, 0.1118], ["Ga", 0.3333, 0.6667, 0.1118], ["Ga", 0.3333, 0.1667, 0.1118], ["Ga", 0.5, 0.5, 0.1118], ["Ga", 0.6667, 0.8333, 0.1118], ["Ga", 0.5, 0.0, 0.1118], ["Ga", 0.6667, 0.3333, 0.1118], ["Ga", 0.8333, 0.6667, 0.1118], ["Ga", 0.8333, 0.1667, 0.1118], ["N", 0.1667, 0.6667, 0.1256], ["N", 0.3333, 1.0, 0.1256], ["N", 0.1667, 0.1667, 0.1256], ["N", 0.3333, 0.5, 0.1256], ["N", 0.5, 0.8333, 0.1256], ["N", 0.5, 0.3333, 0.1256], ["N", 0.6667, 0.6667, 0.1256], ["N", 0.8333, 1.0, 0.1256], ["N", 0.6667, 0.1667, 0.1256], ["N", 0.8333, 0.5, 0.1256], ["N", 0.0, 0.8333, 0.1256], ["N", 1.0, 0.3333, 0.1256], ["Ga", 0.1667, 0.6667, 0.1677], ["Ga", 0.3333, 1.0, 0.1677], ["Ga", 0.1667, 0.1667, 0.1677], ["Ga", 0.3333, 0.5, 0.1677], ["Ga", 0.5, 0.8333, 0.1677], ["Ga", 0.5, 0.3333, 0.1677], ["Ga", 0.6667, 0.6667, 0.1677], ["Ga", 0.8333, 1.0, 0.1677], ["Ga", 0.6667, 0.1667, 0.1677], ["Ga", 0.8333, 0.5, 0.1677], ["Ga", 0.0, 0.8333, 0.1677], ["Ga", 1.0, 0.3333, 0.1677], ["N", 0.0, 0.5, 0.1815], ["N", 0.1667, 0.8333, 0.1815], ["N", 0.0, 0.0, 0.1815], ["N", 0.1667, 0.3333, 0.1815], ["N", 0.3333, 0.6667, 0.1815], ["N", 0.3333, 0.1667, 0.1815], ["N", 0.5, 0.5, 0.1815], ["N", 0.6667, 0.8333, 0.1815], ["N", 0.5, 0.0, 0.1815], ["N", 0.6667, 0.3333, 0.1815], ["N", 0.8333, 0.6667, 0.1815], ["N", 0.8333, 0.1667, 0.1815], ["Ga", 0.0, 0.5, 0.2236], ["Ga", 0.1667, 0.8333, 0.2236], ["Ga", 0.0, 0.0, 0.2236], ["Ga", 0.1667, 0.3333, 0.2236], ["Ga", 0.3333, 0.6667, 0.2236], ["Ga", 0.3333, 0.1667, 0.2236], ["Ga", 0.5, 0.5, 0.2236], ["Ga", 0.6667, 0.8333, 0.2236], ["Ga", 0.5, 0.0, 0.2236], ["Ga", 0.6667, 0.3333, 0.2236], ["Ga", 0.8333, 0.6667, 0.2236], ["Ga", 0.8333, 0.1667, 0.2236], ["N", 0.1667, 0.6667, 0.2374], ["N", 0.3333, 1.0, 0.2374], ["N", 0.1667, 0.1667, 0.2374], ["N", 0.3333, 0.5, 0.2374], ["N", 0.5, 0.8333, 0.2374], ["N", 0.5, 0.3333, 0.2374], ["N", 0.6667, 0.6667, 0.2374], ["N", 0.8333, 1.0, 0.2374], ["N", 0.6667, 0.1667, 0.2374], ["N", 0.8333, 0.5, 0.2374], ["N", 0.0, 0.8333, 0.2374], ["N", 1.0, 0.3333, 0.2374], ["H", 0.3333, 1.0, 0.2593], ["H", 0.1667, 0.1667, 0.2593], ["H", 0.3333, 0.5, 0.2593], ["H", 0.5, 0.8333, 0.2593], ["H", 0.6667, 0.6667, 0.2593], ["H", 0.6667, 0.1667, 0.2593], ["H", 0.8333, 0.5, 0.2593], ["H", 0.0, 0.8333, 0.2593], ["H", 1.0, 0.3333, 0.2593], ["O", 0.7514, 0.9972, 0.9032], ["O", 0.5655, 0.456, 0.696], ["O", 0.2019, 0.4963, 0.8478], ["O", 0.5341, 0.0256, 0.7346], ["Ga", 0.6688, 0.162, 0.9462], ["O", 0.9452, 0.4549, 0.7419], ["Ga", 0.6032, 0.1829, 0.6632], ["O", 0.039, 0.4673, 0.9601], ["O", 0.2973, 0.7769, 0.8604], ["O", 0.219, 0.9715, 0.6997], ["O", 0.8136, 0.5909, 0.8425], ["O", 0.6192, 0.2936, 0.7471], ["Ga", 0.194, 0.7933, 0.7732], ["Ga", 0.3224, 0.3708, 0.7564], ["O", 0.1463, 0.3434, 0.7366], ["Ga", 0.7117, 0.1278, 0.7177], ["O", 0.1505, 0.385, 0.6396], ["Ga", 0.7847, 0.469, 0.7547], ["O", 0.9899, 0.5288, 0.8762], ["O", 0.6842, 0.8344, 0.6447], ["O", 0.1771, 0.3134, 0.9588], ["O", 0.6481, 0.3019, 0.9623], ["O", 0.3323, 0.6893, 0.9605], ["O", 0.7918, 0.7889, 0.6981], ["Ga", 0.654, 0.4613, 0.9433], ["O", 0.0546, 0.3572, 0.7938], ["O", 0.1751, 0.9883, 0.9126], ["Ga", 0.345, 0.3179, 0.9361], ["O", 0.0602, 0.6061, 0.8178], ["O", 0.8201, 0.6489, 0.6422], ["Ga", 0.5209, 0.2953, 0.7163], ["Ga", 0.3537, 0.68, 0.8818], ["O", 0.478, 0.6569, 0.8568], ["O", 0.7482, 0.6091, 0.7419], ["Ga", 0.9852, 0.3234, 0.7574], ["Ga", 0.5091, 0.8219, 0.9464], ["O", 0.8979, 0.0643, 0.8003], ["O", 0.574, 0.9792, 0.8504], ["O", 0.0809, 0.0008, 0.8174], ["O", 0.0326, 0.9906, 0.9593], ["O", 0.4428, 0.4723, 0.643], ["O", 0.3094, 0.9925, 0.7543], ["O", 0.7786, 0.8974, 0.8494], ["O", 0.958, 0.2376, 0.8533], ["O", 0.0675, 0.6731, 0.9224], ["Ga", 0.5836, 0.8554, 0.6773], ["Ga", 0.2722, 0.7579, 0.6638], ["O", 0.4609, 0.5584, 0.7482], ["O", 0.7341, 0.9973, 0.6967], ["Ga", 0.4455, 0.6679, 0.7783], ["O", 0.2226, 0.5409, 0.9052], ["O", 0.799, 0.6104, 0.9596], ["O", 0.2595, 0.2324, 0.7825], ["O", 0.8737, 0.1951, 0.6412], ["Ga", 0.2142, 0.1676, 0.8749], ["Si", 0.1808, 0.9503, 0.8319], ["Ga", 0.5947, 0.9873, 0.8905], ["O", 0.7246, 0.2595, 0.6928], ["O", 0.0497, 0.1138, 0.7016], ["O", 0.3372, 0.2442, 0.7293], ["O", 0.5039, 0.6713, 0.6909], ["Ga", 0.0174, 0.8736, 0.8917], ["Ga", 0.1955, 0.0545, 0.7347], ["O", 0.9979, 0.7073, 0.7711], ["O", 0.7501, 0.8731, 0.7502], ["Ga", 0.5116, 0.1154, 0.7681], ["Ga", 0.0412, 0.2196, 0.82], ["Ga", 0.4098, 0.3269, 0.6676], ["Ga", 0.175, 0.9936, 0.6631], ["Ga", 0.9007, 0.1006, 0.8822], ["O", 0.5876, 0.817, 0.7977], ["O", 0.4854, 0.4552, 0.9592], ["O", 0.9671, 0.4666, 0.6426], ["Ga", 0.6158, 0.6233, 0.7163], ["O", 0.2696, 0.3032, 0.9004], ["O", 0.3623, 0.686, 0.6411], ["O", 0.9841, 0.2716, 0.9064], ["O", 0.2186, 0.2713, 0.8387], ["O", 0.8389, 0.1519, 0.7466], ["Ga", 0.891, 0.91, 0.8205], ["O", 0.2822, 0.6846, 0.7801], ["O", 0.2438, 0.892, 0.8086], ["O", 0.9279, 0.594, 0.6931], ["O", 0.8355, 0.1791, 0.9605], ["O", 0.7647, 0.4524, 0.7938], ["O", 0.196, 0.8739, 0.962], ["Ga", 0.9062, 0.6313, 0.8077], ["Ga", 0.349, 0.2309, 0.8155], ["Ga", 0.7367, 0.994, 0.7777], ["O", 0.194, 0.5934, 0.6844], ["O", 0.4242, 0.8793, 0.6857], ["O", 0.8811, 0.6988, 0.8966], ["Ga", 0.6667, 0.4348, 0.83], ["O", 0.8265, 0.7546, 0.7983], ["O", 0.478, 0.1741, 0.8036], ["Ga", 0.0131, 0.296, 0.9449], ["O", 0.6081, 0.1441, 0.908], ["O", 0.6423, 0.278, 0.8522], ["O", 0.5535, 0.0301, 0.6415], ["O", 0.5312, 0.3648, 0.9126], ["Ga", 0.18, 0.5398, 0.8079], ["O", 0.0829, 0.8325, 0.8559], ["O", 0.273, 0.3654, 0.6866], ["O", 0.0082, 0.9471, 0.7423], ["O", 0.9995, 0.9508, 0.6458], ["O", 0.2998, 0.0934, 0.8491], ["O", 0.1912, 0.8452, 0.6441], ["O", 0.6403, 0.0867, 0.7911], ["Ga", 0.8705, 0.9664, 0.7183], ["Si", 0.998, 0.3394, 0.6539], ["Ga", 0.6335, 0.3081, 0.8918], ["O", 0.6771, 0.3543, 0.6424], ["Ga", 0.3661, 0.4768, 0.8396], ["O", 0.201, 0.7476, 0.7318], ["Ga", 0.3418, 0.5455, 0.6686], ["O", 0.3106, 0.1501, 0.9574], ["O", 0.5324, 0.9929, 0.9611], ["O", 0.2871, 0.162, 0.643], ["Ga", 0.0658, 0.5896, 0.7133], ["Ga", 0.0724, 0.4083, 0.8786], ["O", 0.6403, 0.7935, 0.9608], ["O", 0.7925, 0.4377, 0.9127], ["Si", 0.928, 0.5849, 0.9038], ["O", 0.4669, 0.8218, 0.908], ["Ga", 0.8298, 0.502, 0.6625], ["Ga", 0.5996, 0.8247, 0.8381], ["Si", 0.1208, 0.2808, 0.7032], ["Ga", 0.115, 0.6802, 0.8541], ["Ga", 0.5811, 0.1194, 0.8276], ["Ga", 0.3489, 0.9169, 0.7186], ["O", 0.3419, 0.5117, 0.801], ["O", 0.4593, 0.1963, 0.682], ["O", 0.4866, 0.4048, 0.8307], ["O", 0.0241, 0.0342, 0.8766], ["Ga", 0.826, 0.8033, 0.6601], ["Si", 0.1725, 0.9932, 0.9477], ["Ga", 0.1752, 0.6116, 0.9378], ["Ga", 0.8747, 0.7822, 0.7601], ["O", 0.0131, 0.3248, 0.6884]]}, "structure_after_r2scan": {"lattice_angstrom": [[9.567, 5.524, 0.0], [-9.567, 5.524, 0.0], [0.0, 0.0, 46.459]], "sites_fractional": [["Ga", 0.996, 0.4988, 0.6024], ["Ga", 0.1677, 0.8363, 0.6038], ["Ga", 0.9982, 0.0003, 0.6057], ["Ga", 0.1648, 0.3414, 0.6027], ["Ga", 0.336, 0.6704, 0.6024], ["Ga", 0.328, 0.1699, 0.604], ["Ga", 0.494, 0.5014, 0.6051], ["Ga", 0.6641, 0.8369, 0.6052], ["Ga", 0.5055, 0.0097, 0.6044], ["Ga", 0.6669, 0.3392, 0.6029], ["Ga", 0.8306, 0.6676, 0.6031], ["Ga", 0.8347, 0.1698, 0.6032], ["N", 0.1651, 0.6681, 0.591], ["N", 0.334, 0.0049, 0.5908], ["N", 0.1606, 0.1694, 0.5909], ["N", 0.333, 0.504, 0.589], ["N", 0.502, 0.8408, 0.5902], ["N", 0.4966, 0.3356, 0.5908], ["N", 0.6624, 0.668, 0.5911], ["N", 0.8333, 0.0004, 0.591], ["N", 0.6706, 0.1747, 0.5895], ["N", 0.833, 0.5042, 0.5894], ["N", 0.0004, 0.8353, 0.5905], ["N", 0.9982, 0.3367, 0.588], ["Ga", 0.1664, 0.6668, 0.5481], ["Ga", 0.3341, 0.001, 0.5484], ["Ga", 0.1652, 0.1667, 0.5484], ["Ga", 0.3335, 0.5003, 0.5476], ["Ga", 0.5012, 0.835, 0.5482], ["Ga", 0.4993, 0.3338, 0.5484], ["Ga", 0.6654, 0.6668, 0.5486], ["Ga", 0.8336, 0.9999, 0.5486], ["Ga", 0.6675, 0.1677, 0.5479], ["Ga", 0.8333, 0.5004, 0.5475], ["Ga", 0.0002, 0.8339, 0.5483], ["Ga", 0.9997, 0.3335, 0.5471], ["N", 0.0, 0.5, 0.5342], ["N", 0.1667, 0.8333, 0.5342], ["N", 0.0, 0.0, 0.5342], ["N", 0.1667, 0.3333, 0.5342], ["N", 0.3333, 0.6667, 0.5342], ["N", 0.3333, 0.1667, 0.5342], ["N", 0.5, 0.5, 0.5342], ["N", 0.6667, 0.8333, 0.5342], ["N", 0.5, 0.0, 0.5342], ["N", 0.6667, 0.3333, 0.5342], ["N", 0.8333, 0.6667, 0.5342], ["N", 0.8333, 0.1667, 0.5342], ["Ga", 0.0, 0.5, 0.4921], ["Ga", 0.1667, 0.8333, 0.4921], ["Ga", 0.0, 0.0, 0.4921], ["Ga", 0.1667, 0.3333, 0.4921], ["Ga", 0.3333, 0.6667, 0.4921], ["Ga", 0.3333, 0.1667, 0.4921], ["Ga", 0.5, 0.5, 0.4921], ["Ga", 0.6667, 0.8333, 0.4921], ["Ga", 0.5, 0.0, 0.4921], ["Ga", 0.6667, 0.3333, 0.4921], ["Ga", 0.8333, 0.6667, 0.4921], ["Ga", 0.8333, 0.1667, 0.4921], ["N", 0.1667, 0.6667, 0.4783], ["N", 0.3333, 1.0, 0.4783], ["N", 0.1667, 0.1667, 0.4783], ["N", 0.3333, 0.5, 0.4783], ["N", 0.5, 0.8333, 0.4783], ["N", 0.5, 0.3333, 0.4783], ["N", 0.6667, 0.6667, 0.4783], ["N", 0.8333, 1.0, 0.4783], ["N", 0.6667, 0.1667, 0.4783], ["N", 0.8333, 0.5, 0.4783], ["N", 0.0, 0.8333, 0.4783], ["N", 1.0, 0.3333, 0.4783], ["Ga", 0.1667, 0.6667, 0.4362], ["Ga", 0.3333, 1.0, 0.4362], ["Ga", 0.1667, 0.1667, 0.4362], ["Ga", 0.3333, 0.5, 0.4362], ["Ga", 0.5, 0.8333, 0.4362], ["Ga", 0.5, 0.3333, 0.4362], ["Ga", 0.6667, 0.6667, 0.4362], ["Ga", 0.8333, 1.0, 0.4362], ["Ga", 0.6667, 0.1667, 0.4362], ["Ga", 0.8333, 0.5, 0.4362], ["Ga", 0.0, 0.8333, 0.4362], ["Ga", 1.0, 0.3333, 0.4362], ["N", 0.0, 0.5, 0.4224], ["N", 0.1667, 0.8333, 0.4224], ["N", 0.0, 0.0, 0.4224], ["N", 0.1667, 0.3333, 0.4224], ["N", 0.3333, 0.6667, 0.4224], ["N", 0.3333, 0.1667, 0.4224], ["N", 0.5, 0.5, 0.4224], ["N", 0.6667, 0.8333, 0.4224], ["N", 0.5, 0.0, 0.4224], ["N", 0.6667, 0.3333, 0.4224], ["N", 0.8333, 0.6667, 0.4224], ["N", 0.8333, 0.1667, 0.4224], ["Ga", 0.0, 0.5, 0.3803], ["Ga", 0.1667, 0.8333, 0.3803], ["Ga", 0.0, 0.0, 0.3803], ["Ga", 0.1667, 0.3333, 0.3803], ["Ga", 0.3333, 0.6667, 0.3803], ["Ga", 0.3333, 0.1667, 0.3803], ["Ga", 0.5, 0.5, 0.3803], ["Ga", 0.6667, 0.8333, 0.3803], ["Ga", 0.5, 0.0, 0.3803], ["Ga", 0.6667, 0.3333, 0.3803], ["Ga", 0.8333, 0.6667, 0.3803], ["Ga", 0.8333, 0.1667, 0.3803], ["N", 0.1667, 0.6667, 0.3665], ["N", 0.3333, 1.0, 0.3665], ["N", 0.1667, 0.1667, 0.3665], ["N", 0.3333, 0.5, 0.3665], ["N", 0.5, 0.8333, 0.3665], ["N", 0.5, 0.3333, 0.3665], ["N", 0.6667, 0.6667, 0.3665], ["N", 0.8333, 1.0, 0.3665], ["N", 0.6667, 0.1667, 0.3665], ["N", 0.8333, 0.5, 0.3665], ["N", 0.0, 0.8333, 0.3665], ["N", 1.0, 0.3333, 0.3665], ["H", 0.3333, 1.0, 0.3446], ["H", 0.1667, 0.1667, 0.3446], ["H", 0.3333, 0.5, 0.3446], ["H", 0.5, 0.8333, 0.3446], ["H", 0.6667, 0.6667, 0.3446], ["H", 0.6667, 0.1667, 0.3446], ["H", 0.8333, 0.5, 0.3446], ["H", 0.0, 0.8333, 0.3446], ["H", 1.0, 0.3333, 0.3446], ["Ga", 0.003, 0.4936, 0.9995], ["Ga", 0.1681, 0.8343, 0.0006], ["Ga", 0.0021, 0.9945, 0.9985], ["Ga", 0.1703, 0.3284, 0.9998], ["Ga", 0.3328, 0.6663, 0.0004], ["Ga", 0.3362, 0.1656, 0.0], ["Ga", 0.5001, 0.4982, 0.9997], ["Ga", 0.6662, 0.8259, 0.999], ["Ga", 0.5021, 0.9969, 0.0011], ["Ga", 0.6679, 0.3298, 0.0019], ["Ga", 0.8296, 0.6581, 0.9978], ["Ga", 0.8343, 0.163, 0.0009], ["N", 0.1655, 0.665, 0.0133], ["N", 0.3382, 0.0014, 0.0143], ["N", 0.1684, 0.1624, 0.014], ["N", 0.3333, 0.4991, 0.0131], ["N", 0.5001, 0.8301, 0.0143], ["N", 0.5004, 0.331, 0.0142], ["N", 0.6662, 0.6613, 0.014], ["N", 0.8352, 0.9957, 0.0124], ["N", 0.6687, 0.163, 0.0146], ["N", 0.8379, 0.495, 0.0135], ["N", 0.9962, 0.8258, 0.0133], ["N", 0.0032, 0.328, 0.0139], ["Ga", 0.1663, 0.6665, 0.0555], ["Ga", 0.3343, 0.0008, 0.056], ["Ga", 0.1666, 0.1659, 0.0556], ["Ga", 0.3335, 0.5, 0.0555], ["Ga", 0.5003, 0.8329, 0.0558], ["Ga", 0.4995, 0.333, 0.0559], ["Ga", 0.6669, 0.666, 0.0554], ["Ga", 0.8338, 0.999, 0.055], ["Ga", 0.6669, 0.1662, 0.0562], ["Ga", 0.8346, 0.5004, 0.0554], ["Ga", 0.9986, 0.8319, 0.0551], ["Ga", 0.0006, 0.3329, 0.0558], ["N", 0.0, 0.5, 0.0697], ["N", 0.1667, 0.8333, 0.0697], ["N", 0.0, 0.0, 0.0697], ["N", 0.1667, 0.3333, 0.0697], ["N", 0.3333, 0.6667, 0.0697], ["N", 0.3333, 0.1667, 0.0697], ["N", 0.5, 0.5, 0.0697], ["N", 0.6667, 0.8333, 0.0697], ["N", 0.5, 0.0, 0.0697], ["N", 0.6667, 0.3333, 0.0697], ["N", 0.8333, 0.6667, 0.0697], ["N", 0.8333, 0.1667, 0.0697], ["Ga", 0.0, 0.5, 0.1118], ["Ga", 0.1667, 0.8333, 0.1118], ["Ga", 0.0, 0.0, 0.1118], ["Ga", 0.1667, 0.3333, 0.1118], ["Ga", 0.3333, 0.6667, 0.1118], ["Ga", 0.3333, 0.1667, 0.1118], ["Ga", 0.5, 0.5, 0.1118], ["Ga", 0.6667, 0.8333, 0.1118], ["Ga", 0.5, 0.0, 0.1118], ["Ga", 0.6667, 0.3333, 0.1118], ["Ga", 0.8333, 0.6667, 0.1118], ["Ga", 0.8333, 0.1667, 0.1118], ["N", 0.1667, 0.6667, 0.1256], ["N", 0.3333, 1.0, 0.1256], ["N", 0.1667, 0.1667, 0.1256], ["N", 0.3333, 0.5, 0.1256], ["N", 0.5, 0.8333, 0.1256], ["N", 0.5, 0.3333, 0.1256], ["N", 0.6667, 0.6667, 0.1256], ["N", 0.8333, 1.0, 0.1256], ["N", 0.6667, 0.1667, 0.1256], ["N", 0.8333, 0.5, 0.1256], ["N", 0.0, 0.8333, 0.1256], ["N", 1.0, 0.3333, 0.1256], ["Ga", 0.1667, 0.6667, 0.1677], ["Ga", 0.3333, 1.0, 0.1677], ["Ga", 0.1667, 0.1667, 0.1677], ["Ga", 0.3333, 0.5, 0.1677], ["Ga", 0.5, 0.8333, 0.1677], ["Ga", 0.5, 0.3333, 0.1677], ["Ga", 0.6667, 0.6667, 0.1677], ["Ga", 0.8333, 1.0, 0.1677], ["Ga", 0.6667, 0.1667, 0.1677], ["Ga", 0.8333, 0.5, 0.1677], ["Ga", 0.0, 0.8333, 0.1677], ["Ga", 1.0, 0.3333, 0.1677], ["N", 0.0, 0.5, 0.1815], ["N", 0.1667, 0.8333, 0.1815], ["N", 0.0, 0.0, 0.1815], ["N", 0.1667, 0.3333, 0.1815], ["N", 0.3333, 0.6667, 0.1815], ["N", 0.3333, 0.1667, 0.1815], ["N", 0.5, 0.5, 0.1815], ["N", 0.6667, 0.8333, 0.1815], ["N", 0.5, 0.0, 0.1815], ["N", 0.6667, 0.3333, 0.1815], ["N", 0.8333, 0.6667, 0.1815], ["N", 0.8333, 0.1667, 0.1815], ["Ga", 0.0, 0.5, 0.2236], ["Ga", 0.1667, 0.8333, 0.2236], ["Ga", 0.0, 0.0, 0.2236], ["Ga", 0.1667, 0.3333, 0.2236], ["Ga", 0.3333, 0.6667, 0.2236], ["Ga", 0.3333, 0.1667, 0.2236], ["Ga", 0.5, 0.5, 0.2236], ["Ga", 0.6667, 0.8333, 0.2236], ["Ga", 0.5, 0.0, 0.2236], ["Ga", 0.6667, 0.3333, 0.2236], ["Ga", 0.8333, 0.6667, 0.2236], ["Ga", 0.8333, 0.1667, 0.2236], ["N", 0.1667, 0.6667, 0.2374], ["N", 0.3333, 1.0, 0.2374], ["N", 0.1667, 0.1667, 0.2374], ["N", 0.3333, 0.5, 0.2374], ["N", 0.5, 0.8333, 0.2374], ["N", 0.5, 0.3333, 0.2374], ["N", 0.6667, 0.6667, 0.2374], ["N", 0.8333, 1.0, 0.2374], ["N", 0.6667, 0.1667, 0.2374], ["N", 0.8333, 0.5, 0.2374], ["N", 0.0, 0.8333, 0.2374], ["N", 1.0, 0.3333, 0.2374], ["H", 0.3333, 1.0, 0.2593], ["H", 0.1667, 0.1667, 0.2593], ["H", 0.3333, 0.5, 0.2593], ["H", 0.5, 0.8333, 0.2593], ["H", 0.6667, 0.6667, 0.2593], ["H", 0.6667, 0.1667, 0.2593], ["H", 0.8333, 0.5, 0.2593], ["H", 0.0, 0.8333, 0.2593], ["H", 1.0, 0.3333, 0.2593], ["O", 0.7486, 0.0263, 0.9038], ["O", 0.5579, 0.4692, 0.6977], ["O", 0.2019, 0.5204, 0.8467], ["O", 0.5314, 0.04, 0.7343], ["Ga", 0.671, 0.1694, 0.9454], ["O", 0.9422, 0.4683, 0.7424], ["Ga", 0.593, 0.1917, 0.6645], ["O", 0.0443, 0.4744, 0.9607], ["O", 0.2939, 0.7994, 0.8624], ["O", 0.2143, 0.9837, 0.6997], ["O", 0.809, 0.6032, 0.8434], ["O", 0.6184, 0.3085, 0.7473], ["Ga", 0.1837, 0.8084, 0.7728], ["Ga", 0.3073, 0.3902, 0.7613], ["O", 0.1422, 0.3608, 0.7377], ["Ga", 0.7089, 0.1415, 0.7172], ["O", 0.1492, 0.3898, 0.6403], ["Ga", 0.7847, 0.4864, 0.7551], ["O", 0.9906, 0.5449, 0.8761], ["O", 0.683, 0.8412, 0.6452], ["O", 0.1741, 0.3153, 0.9596], ["O", 0.6503, 0.3087, 0.9623], ["O", 0.3339, 0.6962, 0.9603], ["O", 0.7909, 0.7995, 0.6987], ["Ga", 0.6531, 0.4683, 0.9438], ["O", 0.0486, 0.3697, 0.7942], ["O", 0.1785, 0.9932, 0.9132], ["Ga", 0.3431, 0.3231, 0.938], ["O", 0.0574, 0.6265, 0.8182], ["O", 0.8205, 0.6547, 0.6431], ["Ga", 0.5065, 0.3143, 0.7199], ["Ga", 0.3495, 0.6951, 0.8816], ["O", 0.474, 0.6741, 0.856], ["O", 0.7365, 0.6201, 0.7435], ["Ga", 0.9776, 0.3352, 0.7581], ["Ga", 0.511, 0.8293, 0.946], ["O", 0.8887, 0.0771, 0.7994], ["O", 0.5661, 0.9958, 0.8502], ["O", 0.068, 0.0344, 0.8233], ["O", 0.0348, 0.9925, 0.9598], ["O", 0.4431, 0.4815, 0.6437], ["O", 0.3038, 0.0065, 0.7538], ["O", 0.77, 0.9172, 0.8507], ["O", 0.9706, 0.2493, 0.8515], ["O", 0.0616, 0.6775, 0.9241], ["Ga", 0.5819, 0.8677, 0.6772], ["Ga", 0.2701, 0.7643, 0.6645], ["O", 0.4532, 0.5737, 0.7488], ["O", 0.7311, 0.0072, 0.6973], ["Ga", 0.4394, 0.6877, 0.7778], ["O", 0.2209, 0.5527, 0.9043], ["O", 0.7976, 0.6166, 0.9602], ["O", 0.2279, 0.2488, 0.7884], ["O", 0.8753, 0.1941, 0.6416], ["Ga", 0.2101, 0.1837, 0.8767], ["Si", 0.1669, 0.9702, 0.8329], ["Ga", 0.5867, 0.0021, 0.8903], ["O", 0.7314, 0.2717, 0.6909], ["O", 0.0561, 0.1274, 0.705], ["O", 0.3296, 0.2593, 0.7357], ["O", 0.5008, 0.6848, 0.6915], ["Ga", 0.0144, 0.8864, 0.8935], ["Ga", 0.1852, 0.0666, 0.7335], ["O", 0.9864, 0.7125, 0.7704], ["O", 0.7426, 0.8834, 0.7504], ["Ga", 0.5069, 0.1304, 0.7676], ["Ga", 0.0581, 0.226, 0.8173], ["Ga", 0.4125, 0.3381, 0.6682], ["Ga", 0.1742, 0.0003, 0.6626], ["Ga", 0.8962, 0.1152, 0.881], ["O", 0.5833, 0.8328, 0.7977], ["O", 0.4848, 0.4594, 0.9607], ["O", 0.9597, 0.4646, 0.6432], ["Ga", 0.6074, 0.6362, 0.7177], ["O", 0.2648, 0.3119, 0.9035], ["O", 0.3597, 0.6927, 0.6418], ["O", 0.9828, 0.2879, 0.9055], ["O", 0.2313, 0.2991, 0.8427], ["O", 0.8316, 0.1651, 0.7469], ["Ga", 0.877, 0.927, 0.8209], ["O", 0.279, 0.7079, 0.7821], ["O", 0.2157, 0.9119, 0.8071], ["O", 0.9219, 0.6005, 0.6937], ["O", 0.8382, 0.1891, 0.9604], ["O", 0.7632, 0.4659, 0.7943], ["O", 0.2007, 0.8794, 0.9627], ["Ga", 0.9023, 0.6457, 0.8086], ["Ga", 0.347, 0.2482, 0.8174], ["Ga", 0.73, 0.0092, 0.7771], ["O", 0.1911, 0.6006, 0.6854], ["O", 0.4198, 0.8876, 0.6865], ["O", 0.8795, 0.7106, 0.898], ["Ga", 0.664, 0.4493, 0.8297], ["O", 0.8304, 0.7736, 0.7998], ["O", 0.4671, 0.1865, 0.8031], ["Ga", 0.0151, 0.3047, 0.944], ["O", 0.5953, 0.1545, 0.9084], ["O", 0.6334, 0.2904, 0.852], ["O", 0.5456, 0.0389, 0.6427], ["O", 0.5293, 0.3776, 0.913], ["Ga", 0.1694, 0.5527, 0.8076], ["O", 0.0742, 0.8484, 0.8564], ["O", 0.2742, 0.3754, 0.688], ["O", 0.0016, 0.956, 0.7437], ["O", 0.9986, 0.959, 0.6463], ["O", 0.2944, 0.108, 0.8497], ["O", 0.1881, 0.8499, 0.6445], ["O", 0.631, 0.0994, 0.791], ["Ga", 0.8659, 0.9746, 0.7189], ["Si", 0.9951, 0.3404, 0.6543], ["Ga", 0.6298, 0.3207, 0.892], ["O", 0.6666, 0.361, 0.643], ["Ga", 0.3653, 0.4969, 0.8385], ["O", 0.1969, 0.7595, 0.732], ["Ga", 0.3413, 0.5544, 0.6695], ["O", 0.3121, 0.1547, 0.9584], ["O", 0.5374, 0.0004, 0.9612], ["O", 0.2951, 0.1691, 0.6436], ["Ga", 0.0626, 0.6006, 0.7137], ["Ga", 0.071, 0.421, 0.877], ["O", 0.6406, 0.7996, 0.9608], ["O", 0.7905, 0.4472, 0.9125], ["Si", 0.9264, 0.5956, 0.9041], ["O", 0.4691, 0.8324, 0.9076], ["Ga", 0.8253, 0.5028, 0.6635], ["Ga", 0.5919, 0.8439, 0.838], ["Si", 0.1228, 0.2947, 0.7048], ["Ga", 0.1134, 0.7001, 0.8544], ["Ga", 0.5732, 0.1345, 0.8271], ["Ga", 0.3449, 0.9303, 0.7189], ["O", 0.335, 0.5244, 0.7991], ["O", 0.4577, 0.2105, 0.6858], ["O", 0.4889, 0.4284, 0.828], ["O", 0.0212, 0.0492, 0.881], ["Ga", 0.8241, 0.8088, 0.6607], ["Si", 0.176, 0.9977, 0.9481], ["Ga", 0.1754, 0.6197, 0.9378], ["Ga", 0.866, 0.7923, 0.7609], ["O", 0.0113, 0.3292, 0.6889]]}, "definitions": "The barrier for holes is the channel's valence edge less the insulator's, and that for electrons is the insulator's conduction edge less the channel's. By our own rule, the glass's valence edge passes over one filled level for every 20 anions, which in oxides usually puts it 0.2 to 0.7 eV under the highest, and with nitrogen can put it further. Its conduction edge passes over up to as many empty levels that are spread over fewer than ten atoms.", "run_times": ["r²SCAN and HSE06 on the channel's crystal (4 atoms): 11 s on 16 vCPUs (Intel Xeon).", "melt, quench and vibrations of the glass with PET-MAD, 6 runs (125 atoms): 2,671 to 3,158 s each on 4 vCPUs (AMD EPYC).", "r²SCAN relaxation of the glass in the DFT code, 6 runs (125 atoms): 157 to 601 s each on 16 vCPUs (AMD EPYC, Intel Xeon).", "levels of the glass in the DFT code, once with HSE06 and twice with dielectric-dependent PBE0, 6 runs (125 atoms): 372 to 672 s each on 16 vCPUs (AMD EPYC).", "melt and quench of the insulator on the channel with PET-MAD, 10 runs (307 atoms): 683 to 2,522 s each on 16 vCPUs (AMD EPYC, Intel Xeon).", "r²SCAN relaxation of the stack in the DFT code, 10 runs (397 atoms): 315 to 1,356 s each on 16 vCPUs (AMD EPYC, Intel Xeon)."]}